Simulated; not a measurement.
{"formula": "Mg8Mn", "space_group": "I4/mmm", "property": "Bader charges", "method": {"name": "r²SCAN, with Bader's analysis of the density", "program": "our DFT code", "known_error": "In our tests on over 100 crystals, our DFT code's and VASP's mean charges of an element differed by 0.01 e in the median, and by about 0.3 e at most, in perchlorates, where our DFT code's match a calculation with all the electrons."}, "notes": ["Sites are numbered by element in the order of the structure's list, and are given only where an element's atoms differ by 0.05 e or more.", "A Bader charge is not an oxidation state: in a salt it's usually smaller, and in an alloy it also counts how the atoms share the space.", "Our own script averages the atoms' charges, and gives any maximum of the density on a bond between two like atoms of a non-metal or metalloid to those atoms.", "Electrons between the atoms, as in an electride, count as an atom's unless the density has a maximum there.", "The remaining notes are on the crystal's structure and ground state.", "r²SCAN can give a metal moments that are too large, or that the real one lacks, and can choose the wrong order."], "values": {"mean_charges_e": {"Mg": 0.5, "Mn": -4.02}, "charges_of_unlike_sites_e": {"Mg1": 0.77, "Mg2": 0.23}, "mean_basin_volumes_Å3": {"Mg": 17.1, "Mn": 58.2}}, "structure": {"cell": {"a": 9.333, "c": 4.473}, "sites": [["Mg", "8h", 0.3378, 0.3378, 0], ["Mg", "8i", 0.3284, 0, 0], ["Mn", "2a", 0, 0, 0]], "relaxed_in": "r²SCAN", "starting_structure": "a calculated one from the Alexandria database"}, "ground_state": {"method": "r²SCAN", "program": "our DFT code", "energy_above_hull_meV_per_atom": 53, "magnetic_order": "ferromagnetic"}, "run_times": {"this_property": ["Our DFT code, r²SCAN single point with Bader charges (9 atoms, 640 k-points, spin-polarised): 29 s on 16 vCPUs (AMD EPYC)."]}}